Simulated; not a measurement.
{"formula": "Ca2Pb", "space_group": "Pnma", "property": "refractive index and optical absorption", "method": {"name": "r²SCAN with spin–orbit coupling, by independent particles, with the shift that would give HSE06's gap without the coupling, and without excitons, local fields or phonons", "program": "dft", "known_error": "In our tests it missed 15 measured gaps of compounds of Tl, Pb or Bi by 0.4 eV on average, mostly too low, and eight refractive indices were 4% too high."}, "notes": ["Each transition is smeared by 0.1 eV, which limits how well an onset is placed.", "The remaining notes are on the crystal's structure and ground state.", "The ground state's two gaps alone don't show whether spin–orbit coupling has inverted the bands.", "Without spin–orbit coupling, the gap in r²SCAN of a compound of Pb, Bi or Po can be far wider than the real one, as it is in PbTe and Bi₂Te₃.", "With spin–orbit coupling a gap in r²SCAN is usually too narrow, unless the bands are inverted, so it needn't be nearer the real one than the gap without."], "values": {"refractive_index_at_long_wavelengths": 4.08, "electronic_permittivity": 16.6, "refractive_index_at_589_nm": 3.84, "refractive_index_at_589_nm_by_polarisation": {"along a": 3.73, "along b": 3.8, "along c": 4.03}, "birefringence_at_long_wavelengths": 0.226, "birefringence_at_589_nm": 0.296, "abbe_number": null, "onset_of_direct_absorption_at_1_per_μm_eV": 0.85, "onset_above_band_gap_eV": 0.61, "onset_of_direct_absorption_at_10_per_μm_eV": 1.24, "direct_absorption_at_589_nm_per_μm": 68, "efficiency_of_an_ideal_solar_cell_0.5_μm_thick_by_direct_absorption_percent": 1.9}, "structure": {"cell": {"a": 7.991, "b": 5.111, "c": 9.581}, "sites": [["Ca", "4c", 0.021, 0.25, 0.184], ["Ca", "4c", 0.1575, 0.25, 0.5717], ["Pb", "4c", 0.2507, 0.25, 0.8928]], "relaxed_in": "r²SCAN", "starting_structure": "a calculated one from the Materials Project"}, "ground_state": {"method": "r²SCAN", "program": "dft", "energy_above_hull_meV_per_atom": 0, "magnetic_order": "none"}, "notes_on_the_results": {"notes": ["Every transition is moved up by 0.05 eV, which without the coupling would make the least direct gap 0.36 eV, as in HSE06. The coupling narrows r²SCAN's least direct gap by 0.12 eV, to 0.18 eV, which the shift makes 0.24 eV. It narrows r²SCAN's band gap by 0.12 eV, and the same change turns the 0.36 eV in HSE06 into 0.24 eV.", "Direct absorption that is under 1 per μm, but can still matter in a thick piece, begins at the least direct gap of 0.24 eV.", "Some polarisation reaches 1 per μm at 0.75 eV, and at 0.99 eV all of them do, a spread of 0.24 eV. By axis, it is first reached at 0.75 eV along a, 0.86 eV along b and 0.99 eV along c.", "Up to 7 eV, the mean ε₂, smoothed, has a peak of 25 at 2.0 eV.", "Light of 589 nm lies above the direct gap, so the index there is the real part of a complex one, which we haven't tested and which can change fast with the wavelength. The mean index doesn't rise from 656 nm to 486, where it is 4.53 and 2.87, so it has no Abbe number.", "Sunlight (AM1.5G) offers 69.0 mA/cm² above the band gap of 0.24 eV, of which a film 500 nm thick on a mirror, with no reflection at its front, absorbs 56.7. With only the radiative loss of a perfect absorber with that gap, a film's efficiency would be 1.9%.", "Without the coupling, by the same functional and shift, absorption would reach 1 per μm at 1.04 eV, which is 0.68 eV above its band gap of 0.36 eV; the spread between polarisations would be 0.42 eV; at 589 nm the absorption would be 78 per μm and the index 4.07; a film's efficiency would be 5.5%.", "The onsets share the error of HSE06's gap. In our tests on 27 semiconductors to which it gave under 1 eV, HSE06 missed the measured gap by 0.2 eV on average."]}, "run_times": {"this_property": ["r²SCAN single point (12 atoms, 24 k-points): 11 s on 4 vCPUs (AMD EPYC).", "HSE06 single point with band energies (12 atoms, 54 k-points, bands at 5 k-points): 38 s on 16 vCPUs (AMD EPYC).", "r²SCAN+SOC single point with band energies (12 atoms, 54 k-points, with a search for the band edges over many further k-points): 21 s on 16 vCPUs (AMD EPYC).", "r²SCAN+SOC ground state and band symmetries (12 atoms, 96 k-points): 1.9 min on 16 vCPUs (AMD EPYC).", "r²SCAN+SOC single point with independent-particle optics (12 atoms, 250 k-points, 2,000-point k-mesh for the optics, 216 empty bands): 36 min on 32 vCPUs (AMD EPYC).", "r²SCAN single point with independent-particle optics (12 atoms, 250 k-points, 2,000-point k-mesh for the optics, 108 empty bands): 3.5 min on 16 vCPUs (AMD EPYC).", "r²SCAN single point with independent-particle optics (12 atoms, 90 k-points, 108 empty bands): 13 min on 4 vCPUs (AMD EPYC).", "Together these used 22 vCPU-hours."]}}